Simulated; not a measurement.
{"reaction": "[Ge(C₂O₄)₂(H₂O)₂] ⇌ [Ge(C₂O₄)₂(OH)(H₂O)]⁻ + H⁺", "what": "Loss of a proton from Ge(IV) with 2 × oxalate, at a net charge of 0", "ligand": {"name": "oxalate", "as_a_neutral_molecule": "C₂H₂O₄", "SMILES_without_its_movable_protons,_and_with_its_donors_numbered": "[O-:1]C(=[O:2])C([O-:3])=[O:4]"}, "about": "An equilibrium in water at 25 °C and infinite dilution, of the sort that decides what wet etches, cleans and polishes dissolve and keep in solution. A complex here has one central atom, and is given in its lowest form found, with whatever number of bound waters that has. Ions and ligands are crossed to fill series, so many of these species would really precipitate, polymerise or react further, or form too slowly to be seen, and none of that is considered.", "series": ["Loss of a proton from M(IV) with 2 × oxalate, at a net charge of 0", "Loss of a proton from Ge(IV) with 2 × L, at a net charge of 0", "Loss of a proton from Ge(IV) with n × oxalate, at a net charge of 0", "Loss of a proton from Ge(IV) with 2 × oxalate, at a net charge of q"], "method": {"solvent": "There are two models of the water, both inside a continuum. The fuller one gives each solute 12 explicit outer waters, beyond any that are bound to its centre. The other has no outer waters. The continuum has no hydrogen bonds, and hydrates small or highly charged ions too weakly, so without outer waters a reaction that neutralises charge is often too favourable by many powers of ten.", "structures": "The learned potential OrbMol-v2, with a cheap continuum and corrections from DFT, searched the number of bound waters, the donors, the protons' places, the shape and the conformation. The lowest forms were then relaxed in B3LYP-D4 by PySCF, in C-PCM water with SMD's radii, with def2-SVP on H to F, def2-TZVP on heavier atoms (less the main groups' f functions), and diffuse functions on N, chalcogens and halogens. They were ranked by their free energy in ωB97M-V, the main method, less 8 kJ/mol for each bound water, which is our estimate of its gain from outer waters. The lowest was given outer waters, as were any close second and any likely form with one or two more bound waters, which may last only among outer ones. The lowest of those was then taken, by that method and the potential's vibrations, or by DFT's own where those were in doubt. It's used in every method. The model with no outer waters uses the form from which that cluster was begun, which needn't be its own lowest. Except under its clusters, a species is described below as it is with no outer waters.", "outer_waters": "The learned potential searched about 250 arrangements of the outer waters on that form, and B3LYP-D4 relaxed the whole of the likeliest cluster in which the solute keeps its protons and ligands. Its vibrations are from one-sided differences of DFT's forces, less the potential's estimate of their anharmonic error. A solute X has the chemical potential of X(H₂O)₁₂, less that of (H₂O)₁₂ at a twelfth of the liquid's concentration. One minimum so stands for the liquid's many arrangements. Bound waters may come off as it relaxes, which leaves more than 12 outer ones, and those further ones are subtracted at water's own chemical potential. The solute's conformation isn't searched again among the waters, so it may keep an inner hydrogen bond that they would really open. A free ligand, or an ion with only water's ligands, usually has the mean of two or three independent searches. Any CCSD(T) value with outer waters is ωB97M-V's, plus what CCSD(T) changes in the reaction without them, in which each proton is for this counted as H₃O⁺ less H₂O. There is none if a species has another form among the waters.", "free_energies": "All methods share the terms for nuclear motion: a rigid rotor with B3LYP-D4's unscaled harmonic vibrations, from differences of its forces, with Grimme's free-rotor entropy for modes under about 100 cm⁻¹. Small imaginary wavenumbers, which waters' nearly free turns often give, count as real. The terms include the spin's multiplicity and the symmetry number, which for a complex and its clusters is that of its donors on the nearest ideal polyhedron, halved if it's chiral and its ligand isn't. A linear complex has the whole molecule's, if that is larger. Other forms, conformers and orbital degeneracy aren't counted. Solutes are at 1 mol/L, and water is the pure liquid.", "energies": "Final energies are single points by PySCF, in the def2-TZVPD basis with density fitting, in SMD's continuum of water at 25 °C, with SMD18's radii for Br and I and at least 2 Å for each metal. Elements past Kr have def2's scalar-relativistic core potentials, and there is no other relativity, no spin–orbit coupling and no counterpoise correction. The second continuum is C-PCM, with 1.2 times the van der Waals radii (1.32 Å for H, and at least 2.4 Å for metals) and no surface tensions. The values in a vacuum are on the same structures. There most ions with two or more negative charges don't bind their last electrons, which only the basis holds in. CCSD(T) is a composite estimate of its basis limit in a vacuum, with ωB97M-V's solvation energy added: Hartree–Fock in quadruple zeta, MP2's correlation extrapolated from triple and quadruple zeta (both by PySCF), and Psi4's DLPNO-CCSD(T) less its local MP2 in triple zeta, with its normal cut-offs, but for a tight one on pairs and looser ones on triples. The bases are jun-cc-pV(n+d)Z for H, B to F and Al to Cl, cc-pwCVnZ for the d block, and aug-cc-pwCVnZ less its highest diffuse shell for the heavier p block, with core potentials from Cu on. The d block's outer cores and the heavier p block's d shells are correlated, and other cores are frozen. On 14 small reactions of ours, the local approximation was 0.014 eV (0.6% of their mean size) from canonical CCSD(T) on average, and at most 0.04 eV (3%), and bound every complex a little too weakly.", "water": "With outer waters, a water molecule's chemical potential is the step from (H₂O)₁₂ to (H₂O)₁₃, by the means of about 16 searches of each. Without them, it's that of one molecule in the continuum, at 55.34 mol/L.", "protons": "With outer waters, the proton's chemical potential is calculated, as the step from (H₂O)₁₂ to H⁺(H₂O)₁₂. Without them it isn't calculated: its hydration free energy is −1112.5 kJ/mol, which Tissandier and colleagues derived from measurements (as given by Kelly, Cramer and Truhlar, J. Phys. Chem. B 111, 408).", "properties": "Charges, spins and Wiberg's bond orders are of ωB97M-V's orbitals in SMD, in intrinsic atomic orbitals that are built on the free atoms' Hartree–Fock orbitals. The frontier levels are that calculation's too, where the lowest empty one is often a diffuse state, and the dipole is about the centre of mass.", "tests": "Of 464 species that were searched again with twice the starts, 13 came out over 14 kJ/mol lower with outer waters, which is 2.5 powers of ten in a constant, and 13 as much higher. The largest fall was 25 kJ/mol. Of 925 searches of outer waters on ions that had several, 1 ended over 25 kJ/mol above their middle one, or the lower of two. Such a stray is left out, but wouldn't be noticed in a complex with a ligand, which nearly always has only one. In 189 reactions with no outer waters, ωB97M-V/def2-QZVPPD was 2.9 kJ/mol from the main method on average (4.2% of their free energies' mean size). In 189 reactions with no outer waters, ωB97M-V by Psi4 was 0.9 kJ/mol from the main method on average (1.3% of their free energies' mean size).", "runs": "The runs below include those on rival forms, whose warnings needn't apply to the forms that are used."}, "results": [{"model": "with 12 outer waters", "equation": "[Ge(C₂O₄)₂(H₂O)₂] ⇌ [Ge(C₂O₄)₂(OH)(H₂O)]⁻ + H⁺", "known_error": "Against 183 pKa values of complexes and oxoacids that were measured, or follow from measured constants, ωB97M-V's values with 12 outer waters were 1.6 powers of ten off on average (26% of their mean size), with a mean error of −0.3. The other methods' average misses were: PBE0-D3(BJ) 2.2, r²SCAN-D4 2.6, CCSD(T) 2.1 (on 81). Between like-charged cases that differ only in the ion or the ligand, the 1548 changes were off by 55% of their measured mean size, and 90% of the 1221 of a power of ten or more had the right sign. Within one oxidation state, the 563 changes were off by 80% of their measured mean size, and 85% of the 362 of a power of ten or more had the right sign. The check of ωB97M-V, whose marks were 2 powers of ten, 50% and 85%, was missed. For the 50 with this case's charges, the mean error was −1.0, with a standard deviation of 2.2. For the 2 with this ion, the mean error was −1.4. Too few have this ligand to give an error for those.", "scatter": "Independent searches of one solute's outer waters scatter by about 6 kJ/mol, which here is a standard deviation of about 1.4 in the value.", "pKa": {"ωB97M-V": 2.1, "PBE0-D3(BJ)": 1.9, "r²SCAN-D4": 2.2, "CCSD(T)": 3.3}, "agreement": "The 4 methods agree in sign, and span 1.4, or 67% of ωB97M-V's value. They share the structures and the model of the water, whose errors aren't in that spread."}, {"model": "with no outer waters", "equation": "[Ge(C₂O₄)₂(H₂O)₂] ⇌ [Ge(C₂O₄)₂(OH)(H₂O)]⁻ + H⁺", "known_error": "Against 184 pKa values of complexes and oxoacids that were measured, or follow from measured constants, ωB97M-V's values with no outer waters were 3.7 powers of ten off on average (61% of their mean size), with a mean error of −1.6. The other methods' average misses were: PBE0-D3(BJ) 3.7, r²SCAN-D4 3.6, LC-ωPBE-D3(BJ) 3.8, CCSD(T) 4.3 (on 98). Between like-charged cases that differ only in the ion or the ligand, the 1583 changes were off by 91% of their measured mean size, and 87% of the 1256 of a power of ten or more had the right sign. Within one oxidation state, the 564 changes were off by 118% of their measured mean size, and 85% of the 363 of a power of ten or more had the right sign. The check of ωB97M-V, whose marks were 2 powers of ten, 50% and 85%, was missed. For the 51 with this case's charges, the mean error was −1.4, with a standard deviation of 3.9. For the 2 with this ion, the mean error was +3.6. Too few have this ligand to give an error for those.", "pKa": {"ωB97M-V": -10.3, "PBE0-D3(BJ)": -7.7, "r²SCAN-D4": -8.8, "LC-ωPBE-D3(BJ)": -7.6, "CCSD(T)": -7.5}, "agreement": "The 5 methods agree in sign, and span 2.8, or 27% of ωB97M-V's value. They share the structures and the model of the water, whose errors aren't in that spread.", "in_another_continuum": {"ωB97M-V in C-PCM": -13.7}}], "free_energy's_parts_kJ_per_mol": {"ωB97M-V energy in a vacuum": 1120.3, "ωB97M-V SMD solvation": -13.5, "the protons' cited hydration": -1112.5, "B3LYP-D4 nuclear motion, with spin and symmetry": -52.8, "total with no outer waters": -58.6, "ωB97M-V change to the model with outer waters": 70.8, "total with 12 outer waters": 12.2}, "species": [{"species": "[Ge(C₂O₄)₂(H₂O)₂]", "spin": "singlet", "coordination_number": 6, "shape": "octahedral", "opposite_each_other": ["H₂O and carboxyl O of C₂O₄", "H₂O and carboxyl O of C₂O₄", "carboxyl O of C₂O₄ and carboxyl O of C₂O₄"], "bonds_to_the_centre": [{"donor": "carboxyl O of C₂O₄", "B3LYP-D4_lengths_Å": [1.865, 1.866, 1.884, 1.886], "ωB97M-V_bond_orders": [0.56, 0.56, 0.53, 0.53]}, {"donor": "H₂O", "B3LYP-D4_lengths_Å": [1.98, 1.984], "ωB97M-V_bond_orders": [0.43, 0.43]}], "ωB97M-V_charges_e": {"Ge": 1.76, "C₂O₄, on average": -1.18, "H₂O, on average": 0.3}, "most_positive_proton": {"on": "O", "ωB97M-V_charge_e": 0.468, "B3LYP-D4_bond_length_Å": 0.977}, "ωB97M-V_levels_eV": {"highest filled": -10.692, "lowest empty": 0.344}, "ωB97M-V_dipole_D": 21.34, "ωB97M-V_SMD_solvation_energy_kJ_per_mol": -276.1, "CCSD_T1_diagnostic": 0.0161, "B3LYP-D4_zero_point_energy_kJ_per_mol": 278.4, "symmetry_number": 1.0, "searched": {"relaxations by the learned potential": 308, "constitutions ranked by DFT": 32, "forms that DFT began to relax": 9}, "other_forms": [{"form": "[Ge(C₂HO₄)(C₂O₄)(OH)(H₂O)₂]", "spin": "singlet", "shape": "octahedral", "donors": {"carboxyl O of C₂HO₄": 1, "carboxyl O of C₂O₄": 2, "H₂O": 2, "OH": 1}, "the_ligands'_movable_protons_are_on": {"carboxyl O": 1}, "free_energy_above_it_with_no_outer_waters_kJ_per_mol": {"ωB97M-V": 21.1, "PBE0-D3(BJ)": 24.5, "r²SCAN-D4": 19.9, "LC-ωPBE-D3(BJ)": 26.2}}], "B3LYP-D4_harmonic_wavenumbers_cm⁻¹": "55 66 71 92 119 128 150 176 205 217 254 258 284 296 333 351 355 357 399 416 437 483 484 526 571 601 607 615 624 801 813 816 826 841 845 908 914 1216 1236 1312 1342 1581 1591 1773 1775 1793 1802 3670 3677 3742 3743", "B3LYP-D4_atoms_Å": "Ge 0.000 0.000 0.000; O 1.373 -0.538 1.177; C 2.572 -0.184 0.784; O 3.602 -0.420 1.378; C 2.558 0.597 -0.565; O 1.344 0.754 -1.052; O 3.568 1.007 -1.090; O -1.394 -0.663 1.046; C -1.765 -1.887 0.727; O -2.641 -2.507 1.285; C -0.949 -2.476 -0.465; O -0.051 -1.640 -0.926; O -1.152 -3.592 -0.891; O -1.299 0.741 -1.297; O -0.166 1.688 1.030; H -0.931 1.309 -2.002; H -2.072 1.207 -0.924; H -0.034 2.515 0.528; H -0.967 1.803 1.577", "forms_compared_with_outer_waters": {"about": "Each is from its own search, and as DFT left it. Their free energies are by ωB97M-V and the learned potential's vibrations, and are unsure by about 10 kJ/mol. ", "forms": [{"form": "[Ge(C₂O₄)₂(H₂O)₂]", "spin": "singlet", "shape": "octahedral", "donors": {"carboxyl O of C₂O₄": 4, "H₂O": 2}, "free_energy_kJ_per_mol": 0}, {"form": "[Ge(C₂HO₄)(C₂O₄)(OH)(H₂O)₂]", "spin": "singlet", "shape": "octahedral", "donors": {"carboxyl O of C₂HO₄": 1, "carboxyl O of C₂O₄": 2, "H₂O": 2, "OH": 1}, "the_ligands'_movable_protons_are_on": {"carboxyl O": 1}, "free_energy_kJ_per_mol": 43}]}, "its_clusters_with_outer_waters": [{"hydrogen_bonds_given_to_the_outer_waters": 4, "hydrogen_bonds_taken_from_them": 5, "ωB97M-V_charge_on_them_e": 0.3, "B3LYP-D4_bonds_to_the_centre_Å": {"carboxyl O of C₂O₄": [1.885, 1.888, 1.925, 1.933], "H₂O": [1.887, 1.896]}, "ωB97M-V_chemical_potential_less_that_with_no_outer_waters_kJ_per_mol": -75.0}], "the_first_cluster's_B3LYP-D4_atoms_Å": "Ge 0.000 0.000 0.000; O 1.389 -0.434 1.260; C 2.587 -0.158 0.848; O 3.612 -0.336 1.484; C 2.607 0.443 -0.587; O 1.421 0.538 -1.120; O 3.644 0.778 -1.130; O -1.311 -0.686 1.168; C -1.670 -1.918 0.938; O -2.579 -2.489 1.510; C -0.817 -2.594 -0.174; O 0.063 -1.803 -0.694; O -0.992 -3.760 -0.502; O -1.244 0.488 -1.331; O -0.183 1.718 0.781; H -1.056 0.249 -2.314; H -2.249 0.372 -1.126; H -0.050 2.467 0.084; H -1.071 1.882 1.281; O -3.733 0.200 -0.886; H -4.236 0.953 -1.232; H -3.948 0.157 0.079; O -0.753 0.075 -3.781; H -0.212 -0.751 -3.996; H -1.550 0.036 -4.332; O 0.238 3.527 -0.981; H 0.310 3.147 -1.894; H -0.478 4.180 -1.029; O -2.354 2.121 2.077; H -2.992 1.371 2.013; H -2.835 2.898 1.753; O 3.194 1.601 -3.792; H 2.275 1.951 -3.746; H 3.412 1.393 -2.859; O 0.640 -4.271 -2.768; H 0.056 -4.169 -1.986; H 0.291 -5.040 -3.244; O -4.126 -0.007 1.825; H -5.011 0.005 2.221; H -3.760 -0.895 2.007; O 3.225 -0.999 -4.640; H 3.533 -1.023 -5.558; H 3.203 -0.037 -4.397; O 0.554 2.503 -3.524; H 0.278 3.120 -4.220; H 0.057 1.668 -3.698; O 6.303 0.203 0.797; H 6.346 0.592 -0.089; H 5.347 0.051 0.948; O 0.691 -2.016 -4.392; H 1.627 -1.707 -4.458; H 0.689 -2.795 -3.786; O -2.731 -5.713 0.587; H -3.268 -5.321 1.291; H -2.171 -4.975 0.270"}, {"species": "[Ge(C₂O₄)₂(OH)(H₂O)]⁻", "spin": "singlet", "coordination_number": 6, "shape": "octahedral", "opposite_each_other": ["H₂O and carboxyl O of C₂O₄", "OH and carboxyl O of C₂O₄", "carboxyl O of C₂O₄ and carboxyl O of C₂O₄"], "bonds_to_the_centre": [{"donor": "carboxyl O of C₂O₄", "B3LYP-D4_lengths_Å": [1.904, 1.909, 1.919, 1.932], "ωB97M-V_bond_orders": [0.5, 0.51, 0.49, 0.48]}, {"donor": "OH", "B3LYP-D4_lengths_Å": [1.799], "ωB97M-V_bond_orders": [0.72]}, {"donor": "H₂O", "B3LYP-D4_lengths_Å": [2.029], "ωB97M-V_bond_orders": [0.38]}], "ωB97M-V_charges_e": {"Ge": 1.73, "C₂O₄, on average": -1.26, "OH": -0.48, "H₂O": 0.26}, "most_positive_proton": {"on": "O", "ωB97M-V_charge_e": 0.457, "B3LYP-D4_bond_length_Å": 0.974}, "ωB97M-V_levels_eV": {"highest filled": -10.416, "lowest empty": 0.594}, "ωB97M-V_dipole_D": 13.55, "ωB97M-V_SMD_solvation_energy_kJ_per_mol": -289.5, "CCSD_T1_diagnostic": 0.0164, "B3LYP-D4_zero_point_energy_kJ_per_mol": 245.0, "symmetry_number": 0.5, "searched": {"relaxations by the learned potential": 308, "constitutions ranked by DFT": 23, "forms that DFT began to relax": 9}, "other_forms": [{"form": "[Ge(C₂O₄)₂(OH)]⁻", "spin": "singlet", "shape": "trigonal bipyramidal", "donors": {"carboxyl O of C₂O₄": 4, "OH": 1}, "free_energy_above_it_with_no_outer_waters_kJ_per_mol": {"ωB97M-V": 10.9, "PBE0-D3(BJ)": 5.6, "r²SCAN-D4": 14.0, "LC-ωPBE-D3(BJ)": 6.7}}], "B3LYP-D4_harmonic_wavenumbers_cm⁻¹": "46 61 68 93 134 157 181 194 202 223 251 263 281 293 301 326 351 354 368 375 482 484 520 593 595 603 608 657 750 802 807 844 845 906 915 932 1254 1270 1347 1372 1561 1747 1749 1762 1774 3700 3775 3789", "B3LYP-D4_atoms_Å": "Ge 0.000 0.000 0.000; O 1.639 -0.751 0.614; C 2.634 -0.634 -0.221; O 3.760 -1.052 -0.030; C 2.248 0.112 -1.536; O 1.002 0.488 -1.562; O 3.062 0.303 -2.421; O 0.491 1.656 0.865; C -0.338 2.642 0.678; O -0.205 3.769 1.118; C -1.567 2.240 -0.189; O -1.530 0.991 -0.566; O -2.449 3.030 -0.464; O -0.634 -1.575 -0.595; O -0.830 -0.406 1.807; H -1.525 -1.482 -0.966; H -0.938 -1.357 1.990; H -0.414 -0.003 2.591", "its_clusters_with_outer_waters": [{"hydrogen_bonds_given_to_the_outer_waters": 3, "hydrogen_bonds_taken_from_them": 8, "ωB97M-V_charge_on_them_e": -0.09, "B3LYP-D4_bonds_to_the_centre_Å": {"carboxyl O of C₂O₄": [1.929, 1.929, 1.938, 1.942], "OH": [1.814], "H₂O": [1.9]}, "ωB97M-V_chemical_potential_less_that_with_no_outer_waters_kJ_per_mol": -11.2}], "the_first_cluster's_B3LYP-D4_atoms_Å": "Ge 0.000 0.000 0.000; O 1.887 -0.438 0.064; C 2.506 -0.347 -1.076; O 3.689 -0.576 -1.265; C 1.576 0.102 -2.239; O 0.355 0.316 -1.870; O 2.005 0.231 -3.376; O 0.539 1.821 0.404; C -0.426 2.679 0.470; O -0.314 3.840 0.838; C -1.799 2.086 0.048; O -1.737 0.812 -0.210; O -2.803 2.774 -0.016; O -0.584 -1.676 -0.376; O -0.217 -0.203 1.877; H -0.792 -2.188 0.436; H -0.497 -1.118 2.184; H 0.415 0.292 2.568; O -3.800 -2.400 2.267; H -3.928 -1.892 1.424; H -4.293 -3.226 2.143; O 3.283 -0.716 2.510; H 2.781 -0.740 1.667; H 3.174 -1.600 2.895; O -5.256 1.499 -0.832; H -5.005 0.575 -0.626; H -4.450 1.997 -0.586; O 1.687 3.550 2.883; H 1.054 3.797 2.176; H 1.483 4.145 3.621; O 1.109 -3.230 -1.941; H 0.540 -2.673 -1.364; H 1.966 -3.251 -1.490; O 1.300 0.911 3.513; H 1.450 1.865 3.286; H 2.137 0.436 3.298; O 5.552 -0.525 0.865; H 4.905 -0.599 1.600; H 4.977 -0.578 0.074; O -2.670 -2.278 -2.059; H -1.861 -2.083 -1.528; H -2.709 -3.245 -2.111; O -1.133 -2.615 2.182; H -2.125 -2.627 2.293; H -0.770 -3.339 2.713; O 6.722 1.968 0.946; H 7.677 1.807 0.940; H 6.316 1.067 0.915; O -3.990 -0.933 -0.033; H -3.708 -1.510 -0.782; H -3.236 -0.315 0.046; O 0.109 1.087 -5.289; H 0.779 0.785 -4.638; H 0.578 1.097 -6.136"}], "run_times": ["a search by a learned potential (OrbMol-v2, with a cheap continuum), with single points and forces by B3LYP-D4 in C-PCM water in PySCF, 2 runs (24 to 25 atoms): 665 to 1,010 s each on 16 vCPUs (AMD EPYC, Intel Xeon).", "relaxation of the likeliest forms by B3LYP-D4 in C-PCM water, in PySCF (25 atoms): 919 s on 16 vCPUs (AMD EPYC).", "a search by a learned potential (OrbMol-v2, with a cheap continuum), with single points by B3LYP-D4 in C-PCM water in PySCF (3 atoms): 18 s on 8 vCPUs (AMD EPYC).", "relaxation of the likeliest forms by B3LYP-D4 in C-PCM water, in PySCF (3 atoms): 17 s on 4 vCPUs (AMD EPYC).", "vibrations by B3LYP-D4 in C-PCM water, in PySCF (3 atoms): 5 s on 4 vCPUs (AMD EPYC).", "def2-TZVPD single points in PySCF, in four functionals in SMD water, and in ωB97M-V also in C-PCM and a vacuum, 2 runs (3 to 15 atoms): 11 to 725 s each on 4 vCPUs (AMD EPYC).", "def2-TZVPD single points in PySCF, in four functionals in SMD water, and in ωB97M-V also in C-PCM and a vacuum, 7 runs (18 to 22 atoms): 372 to 863 s each on 8 vCPUs (AMD EPYC, Intel Xeon).", "vibrations by B3LYP-D4 in C-PCM water, in PySCF, 4 runs (15 to 22 atoms): 314 to 1,006 s each on 16 vCPUs (AMD EPYC, Intel Xeon).", "a search of outer waters by a learned potential (OrbMol-v2, with a cheap continuum), 3 runs (54 to 58 atoms): 995 to 1,500 s each on 32 vCPUs (AMD EPYC).", "relaxation with outer waters by B3LYP-D4 in C-PCM water, in PySCF, 2 runs (54 to 55 atoms): 1,105 to 1,332 s each on 16 vCPUs (AMD EPYC).", "def2-TZVPD single points in PySCF, in three functionals in SMD water, 3 runs (54 to 58 atoms): 1,077 to 1,288 s each on 32 vCPUs (AMD EPYC, Intel Xeon).", "relaxation with outer waters by B3LYP-D4 in C-PCM water, in PySCF (58 atoms): 1,188 s on 32 vCPUs (AMD EPYC).", "vibrations with outer waters by B3LYP-D4 in C-PCM water, in PySCF, 6 runs (54 to 55 atoms): 1,728 to 2,688 s each on 32 vCPUs (AMD EPYC).", "relaxation of the likeliest forms by B3LYP-D4 in C-PCM water, in PySCF (21 atoms): 696 s on 8 vCPUs (Intel Xeon)."]}